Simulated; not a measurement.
{"formula": "Sn3TeSe8", "space_group": "R-3m", "property": "point defect", "of": {"defect": "Tb on Te's site"}, "method": {"name": "r²SCAN+rVV10 supercell at one k-point, searched from several starting structures in PBEsol, corrected for its size, and set against HSE06's band edges, with the 4f electrons of Tb held in the core, as many as Tb³⁺ has", "program": "VASP 6.6.1, with our DFT code for the band edges and the permittivity, and pydefect 0.10.1 for the correction", "known_error": "This sort of defect wasn't checked systematically, but donors' levels deeper than 0.1 eV were 0.4 eV from measured ones on average, and anion vacancies' 0.6 eV; any level at which the 4f shell of Tb gains or loses an electron is missing, and so is any charge that needs one; formation energies were 0.5 eV off for Schottky and Frenkel pairs, nearly all in halides, and a like calculation of neutral oxygen vacancies was 0.8 eV off; those tests had no host whose gap r²SCAN closes."}, "notes": ["Charges from +1 to −1 were calculated, in a supercell of 48 atoms whose images lie 10.9 Å apart. There, at one mean-value k-point, away from Γ, VASP relaxed nine defect structures with PBEsol, and then, with r²SCAN+rVV10, the best at each charge that the defect held. A relaxation stops, often at its first step in the second functional, once it is predicted to gain under 4 meV more in the first or 8 meV in the second, and that gain is counted. One that runs out of steps may have up to 50 meV left. The size correction (after Kumagai and Oba) uses a static permittivity of 7 to 35 by axis, from our DFT code's perturbation theory with r²SCAN. That functional gives this crystal next to no gap, so the permittivity is a rough one, from a coarse k-mesh that avoids the points of high symmetry.", "The 4f electrons of Tb are held in the core, so any band edge, level or trapping that they would bring is left out.", "Only the nearest neighbours are listed, so longer bonds may be left out."], "caution": "Some of these results are doubtful; see the notes after them.", "structure": {"cell": {"a": 7.705, "c": 18.905}, "sites": [["Sn", "9d", 0.5, 0, 0.5], ["Te", "3b", 0, 0, 0.5], ["Se", "6c", 0, 0, 0.2492], ["Se", "18h", 0.1618, 0.8382, 0.0815]], "relaxed_in": "r²SCAN+rVV10", "starting_structure": "a calculated one from the Alexandria database"}, "values": {"host_band_gap_eV": 0.3, "stable_charges": [0, -1], "further_charges_may_be_stable": true, "transition_levels": [{"charges": "0/-1", "above_valence_band_eV": null, "below_conduction_band_eV": null}], "formation_energy_with_fermi_level_at_valence_band_top_eV": {"+1": 1.72, "0": null, "-1": 1.36}, "formation_energy_with_fermi_level_in_mid_gap_eV": 1.21, "growth_for_these_energies": {"favours_the_defect": "most", "chemical_potentials_from_elements_at_0_K_eV": {"Tb": -5.65, "Te": -0.04}, "in_equilibrium_with": ["the phases into which the crystal would decompose, in its place", "elemental Se", "solid TeSe₂ from the Materials Project", "solid Tb₈Se₁₅ from the Materials Project"]}}, "ground_state": {"method": "r²SCAN+rVV10", "program": "our DFT code", "energy_above_hull_meV_per_atom": 14, "magnetic_order": "none"}, "notes_on_the_results": {"notes": ["Aligned by the mean electrostatic potential, HSE06's valence-band top lies 0.13 eV below r²SCAN+rVV10's, and its conduction-band bottom 0.17 eV above r²SCAN+rVV10's, whose gap is 0.01 eV with the supercell's settings. Since its bands meet or nearly do, r²SCAN+rVV10's edges needn't be the same states as HSE06's, so whatever rests on them is rough. Spin–orbit coupling is left out, and may narrow that gap by up to a few tenths of an eV. Unless it is said below, a deep level stays put while those edges move, so its depth changes by that edge's shift.", "The level (0/−1) isn't settled: at a charge of 0, not every starting structure settled in the search for a distortion that traps its hole. It isn't known whether the defect can turn positive.", "At a charge of −1, it has 6 Se at 2.85 Å, where Te had 6 Se at 2.80 Å.", "At a charge of +1 it or the atoms near it can rearrange, but the best such structure that was found misses being stable by 0.38 eV where it comes nearest: it has 6 Se at 2.76 to 2.98 Å, where Te had 6 Se at 2.80 Å, and lies 0.8 Å off the site, and 2 Se atoms have moved 0.8 Å off their sites, and two Se have formed a bond of 2.38 Å.", "These energies put the crystal 14 meV per atom above its competing phases of other formulas, which is within the functional's error, so it is taken as level with them, which narrows the chemical potentials' range or fixes them.", "These further numbers aren't settled. By r²SCAN+rVV10's own states, at +1, 0 and −1, (0/−1) lies 1.06 eV inside the valence band. A carrier in a wide orbital is counted from its band edge there, and moves with it from r²SCAN to HSE06. The energy of so spread an electron depends on the cell. At its one k-point, the perfect crystal's lowest empty level lies 0.53 eV above the conduction-band bottom.", "These numbers aren't settled, and are only for information. With the Fermi level at the valence-band top, the formation energy came out at 1.34 eV or less at a charge of 0. A bound isn't a run's energy, but that of the next charge with a weakly bound carrier added.", "The remaining notes are on the crystal's structure and ground state.", "The crystal's relaxation began in space group C2/m with 12 atoms in the primitive cell, and ended within 0.03 Å of the higher symmetry of space group R-3m.", "The ground state's bands, in r²SCAN+rVV10, touch or overlap only slightly, and that functional can close a real gap."]}, "run_times": {"this_property": ["Our DFT code, r²SCAN single point, 2 runs (12 atoms): 13 s (3×3×3 k-mesh) and 33 s (5×5×5 k-mesh) on 4 vCPUs (Intel Xeon).", "Our DFT code, r²SCAN single point (12 atoms, 300 k-points): 24 s on 16 vCPUs (Intel Xeon).", "Our DFT code, r²SCAN single point with band energies, 3 runs (12 atoms, 5×5×5 k-mesh): from 11 s (bands at 30 k-points) to 26 s (bands at 240 k-points) on 16 vCPUs (Intel Xeon), summing to 50 s.", "Our DFT code, r²SCAN single point with band energies (12 atoms, 4×4×4 k-mesh, bands at 4 k-points): 20 s on 4 vCPUs (Intel Xeon).", "Our DFT code, HSE06 single point with band energies (12 atoms, 48 k-points, bands at 2 k-points): 3.5 min on 16 vCPUs (Intel Xeon).", "Our DFT code, r²SCAN DFPT permittivity and Born charges with their ground state (12 atoms, 3×3×3 k-mesh): 4.4 min on 16 vCPUs (Intel Xeon).", "Our DFT code, r²SCAN DFPT Γ-point phonons with their ground state (12 atoms, 3×3×3 k-mesh): 14 min on 16 vCPUs (Intel Xeon).", "pydefect, finite-size charge corrections, 8 runs: 2 to 4 s each on 4 vCPUs (Intel Xeon), summing to 22 s.", "Its runs, timed or not, include those on the perfect crystal, and any on an element, but not those behind its hull of competing phases."]}}